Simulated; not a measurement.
{"formula": "HfNbAg", "space_group": "P4/nmm", "property": "Bader charges", "method": {"name": "r²SCAN, with Bader's analysis of the density", "program": "our DFT code", "known_error": "In our tests on over 100 crystals, our DFT code's and VASP's mean charges of an element differed by 0.01 e in the median, and by about 0.3 e at most, in perchlorates, where our DFT code's match a calculation with all the electrons."}, "notes": ["A Bader charge is not an oxidation state: in a salt it's usually smaller, and in an alloy it also counts how the atoms share the space.", "Our own script averages the atoms' charges, and gives any maximum of the density on a bond between two like atoms of a non-metal or metalloid to those atoms.", "Electrons between the atoms, as in an electride, count as an atom's unless the density has a maximum there.", "The values leave out spin–orbit coupling."], "structure": {"origin_choice": 2, "cell": {"a": 3.409, "c": 9.728}, "sites": [["Hf", "2c", 0.25, 0.25, 0.2459], ["Nb", "2c", 0.25, 0.25, 0.5772], ["Ag", "2c", 0.25, 0.25, 0.9227]], "relaxed_in": "r²SCAN", "starting_structure": "a calculated one from the Alexandria database"}, "values": {"mean_charges_e": {"Hf": 1.01, "Nb": -0.27, "Ag": -0.74}, "mean_basin_volumes_Å3": {"Hf": 16.7, "Nb": 19.7, "Ag": 20.1}}, "ground_state": {"method": "r²SCAN", "program": "our DFT code", "energy_above_hull_meV_per_atom": 0, "magnetic_order": "none"}, "run_times": {"this_property": ["Our DFT code, r²SCAN single point with Bader charges (6 atoms, 768 k-points): 26 s on 4 vCPUs (AMD EPYC)."]}}